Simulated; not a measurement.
{"material": "amorphous Hf₅₉La₃₂Sr₉ oxynitride with 30% N", "nominal_atomic_percent": {"Hf": 23.4, "La": 12.69, "N": 18.1, "O": 42.24, "Sr": 3.57}, "how_its_cells_were_made": "The learned potential PET-MAD-S 1.6 cooled 6 melts of about 100 atoms (starting temperature 4400 to 4500 K) at 96 to 99 K/ps, with its pressure corrected to DFT's, to 45% of their starting temperature, and then to 300 K in a few ps. VASP, in r²SCAN+rVV10 without spin, then relaxed each glass's atoms and volume at 0 K. Springs kept the hot anions from pairing. So fast a quench leaves more disorder than a real glass has, and the composition may really crystallise or unmix.", "cell": "Number 1 of 6. One cell's values scatter about the glass's.", "atoms_in_the_cell": {"Hf": 24, "La": 13, "N": 19, "O": 43, "Sr": 4}, "structure": {"method": "A learned potential's quench, last relaxed in r²SCAN+rVV10 by our DFT code.", "cubic_cell_side_angstrom": 11.636, "positions_angstrom": {"Hf": [[6.98, 3.74, 1.5], [11.24, 10.41, 6.0], [1.82, 5.77, 8.67], [2.38, 0.81, 7.46], [11.0, 7.26, 9.46], [11.04, 11.44, 9.38], [1.32, 8.8, 11.47], [7.13, 6.6, 4.48], [8.55, 8.59, 7.84], [1.95, 1.7, 4.57], [7.34, 3.53, 7.39], [8.23, 3.77, 4.62], [6.79, 9.16, 1.65], [0.34, 6.01, 0.64], [3.35, 7.47, 5.43], [4.55, 4.84, 3.74], [8.65, 0.51, 6.44], [9.23, 2.01, 11.28], [1.57, 7.51, 2.97], [9.68, 9.57, 11.45], [6.04, 0.74, 0.92], [5.17, 9.18, 10.44], [2.87, 0.19, 10.5], [2.57, 10.45, 4.84]], "La": [[7.04, 11.46, 9.31], [3.75, 10.19, 1.86], [2.73, 9.19, 8.33], [2.91, 2.53, 1.69], [0.39, 0.01, 1.85], [5.02, 3.2, 10.04], [8.72, 0.37, 3.14], [4.07, 6.21, 0.17], [10.89, 2.81, 7.32], [1.09, 3.09, 10.41], [6.23, 9.7, 5.26], [9.69, 7.97, 2.57], [5.27, 1.42, 4.43]], "N": [[11.53, 6.41, 2.7], [6.44, 11.08, 2.55], [8.27, 8.3, 0.65], [7.31, 8.28, 3.47], [6.59, 5.03, 3.11], [3.13, 9.82, 11.16], [10.88, 7.75, 11.61], [1.69, 1.14, 0.17], [10.51, 0.08, 7.4], [1.52, 8.32, 4.96], [7.84, 1.68, 7.98], [1.41, 7.8, 9.64], [1.99, 7.06, 0.9], [3.05, 0.34, 3.16], [1.42, 11.43, 9.08], [3.58, 0.39, 5.82], [6.49, 3.45, 5.56], [1.18, 1.96, 6.39], [7.21, 1.87, 11.44]], "O": [[3.11, 4.72, 10.13], [1.46, 9.4, 2.05], [5.21, 8.28, 0.8], [3.33, 1.77, 9.07], [6.31, 10.56, 11.53], [10.08, 9.36, 9.31], [3.98, 9.14, 3.98], [9.01, 4.27, 6.65], [8.28, 2.79, 2.86], [4.38, 1.21, 11.59], [11.62, 10.4, 11.3], [5.18, 6.35, 5.16], [9.06, 6.89, 8.83], [9.63, 10.87, 4.88], [6.07, 4.74, 11.61], [4.67, 10.69, 9.18], [3.97, 4.62, 1.88], [10.69, 1.91, 9.74], [0.81, 2.22, 3.06], [0.76, 11.33, 4.42], [7.4, 7.69, 6.35], [7.12, 0.25, 5.12], [10.23, 8.73, 6.59], [10.11, 1.46, 1.28], [6.28, 4.58, 8.69], [4.46, 7.49, 9.73], [3.05, 6.29, 3.73], [3.0, 6.51, 7.21], [3.47, 3.15, 4.21], [0.02, 5.45, 10.27], [7.77, 10.44, 7.26], [0.12, 6.39, 7.78], [5.59, 2.36, 2.14], [9.18, 11.52, 10.62], [6.95, 8.84, 9.28], [8.98, 5.74, 4.34], [1.1, 3.96, 8.27], [9.86, 10.23, 1.81], [1.6, 10.49, 6.7], [4.37, 8.82, 6.56], [0.89, 4.06, 0.88], [9.36, 2.08, 5.19], [8.91, 3.97, 0.4]], "Sr": [[10.97, 6.65, 5.66], [5.55, 6.73, 7.76], [7.97, 6.14, 10.84], [10.7, 3.63, 2.42]]}}, "density": {"method": "The volume that VASP's r²SCAN+rVV10 gave after the learned potential's quench.", "known_error": "It was 4% from the measured density (root mean square) in 45 oxide glasses and dense films.", "g_per_cm3": 7.79}, "thermal_conductivity": {"method": "Calculated by the harmonic theory of Allen and Feldman, in r²SCAN+rVV10 without spin, by our plane-wave PAW DFT code. That relaxed the cell's atoms again at its volume, to 0.003 eV/Å, and found its force constants by perturbation theory, at 500 eV and Γ. They were interpolated to 4×4×4 wavevectors, with the long-ranged forces of the Born charges. A mode's diffusivity sums its couplings to the others by the heat flux, and we gave that sum's delta function a Gaussian's standard deviation of 0.91 meV, which is four spacings of the lower half of the modes. The modes have Bose–Einstein statistics, and the structure is frozen at every temperature. Anharmonicity, the long free paths of sound waves, any electrons' heat and a film's interfaces are left out.", "known_error": "It usually reads low, and it failed its check on films. For about 55 bulk oxide glasses at room temperature, it gave a median 0.8 of the measured value, and 0.65 to 1.1 for eight in ten. About a quarter of those were measured as diffusivities, which we multiplied by our own heat capacities. For 19 oxide and nitride films the median was 0.8 too, but that range was 0.5 to 1.6, and it predicted the changes between one laboratory's films no better than assuming none. In–Zn and In–Ga–Zn oxides read 0.45 to 0.75, and no oxide of Hf or Zr could be checked. Other temperatures are nearly unchecked, and the cold values can be much lower still, as Si₃N₄'s was at 100 K.", "cautions": ["Some of these results are doubtful; see the notes after them."], "at_300_k_w_per_m_k": 0.701, "along_x_y_and_z_at_300_k_w_per_m_k": [0.692, 0.667, 0.743], "by_temperature_w_per_m_k": {"100 K": 0.392, "150 K": 0.513, "200 K": 0.599, "250 K": 0.659, "300 K": 0.701, "400 K": 0.752, "500 K": 0.78, "600 K": 0.796}, "notes_on_the_results": {"cautions": ["In this cell, some interpolated modes away from Γ are imaginary, and are left out."]}}, "dielectric_response": {"method": "Perturbation theory in r²SCAN+rVV10 by our DFT code, on a shifted 2×2×2 mesh, with the ions' part from the harmonic modes at Γ. One soft mode can dominate that part in a cell.", "known_error": "These weren't themselves checked against measurements. In 356 oxide cells both constants were a median 2% above those of a method in VASP, whose static constant erred by about 25% against measured oxides. That one was 1.6 to 1.8 times too high for five of nine films with much La or Zr, and only 0.4 to 0.6 of the four highest measured constants, those of Nb₂O₅, SrTa₂O₆, LaLuO₃ and a bismuth borate.", "electronic_dielectric_constant": 4.9, "static_dielectric_constant": 23.4, "mean_born_charges_e": {"Hf": 4.44, "La": 4.14, "N": -3.11, "O": -2.61, "Sr": 2.73}}, "run_times": ["r²SCAN+rVV10 relaxation, perturbation theory with a field and Allen–Feldman sums in our DFT code (103 atoms): 1,102 s on 16 vCPUs (AMD EPYC)."]}